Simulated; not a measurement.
{"formula": "Ca4Al2Si2O11", "space_group": "C2", "property": "point defect", "of": {"defect": "O vacancy", "site": ["O", "4c", 0.2249, 0.2251, 0.9906]}, "method": {"name": "HSE06 supercell at one k-point, with the atoms held where r²SCAN left them after a search in PBEsol, and corrected for its size", "program": "VASP 6.6.1, with our DFT code for the band gap and the permittivities, and pydefect 0.10.1 for the correction", "known_error": "Seven anion vacancies' levels were 0.5 eV from measured ones on average."}, "notes": ["The remaining notes are on the crystal's structure and ground state.", "The gap in r²SCAN is typically 20 to 30% too narrow, by our tests."], "caution": "Some of these results are doubtful; see the notes after them.", "values": {"host_band_gap_eV": 6.57, "stable_charges": [2, 1, 0], "further_charges_may_be_stable": true, "transition_levels": [{"charges": "+2/+1", "above_valence_band_eV": 3.7, "below_conduction_band_eV": 2.87}, {"charges": "+1/0", "above_valence_band_eV": 4.16, "below_conduction_band_eV": 2.41}]}, "structure": {"cell": {"a": 9.146, "b": 5.206, "c": 9.125, "beta": 109.52}, "sites": [["Ca", "2a", 0, 0, 0], ["Ca", "2b", 0, 0.5685, 0.5], ["Ca", "4c", 0.2382, 0.5061, 0.2215], ["Al", "4c", 0.1277, 0.507, 0.8793], ["Si", "4c", 0.1095, 0.0157, 0.3389], ["O", "2a", 0, 0.5334, 0], ["O", "4c", 0.0163, 0.7931, 0.7535], ["O", "4c", 0.0203, 0.2893, 0.2812], ["O", "4c", 0.1662, 0.9541, 0.5193], ["O", "4c", 0.2249, 0.2251, 0.9906], ["O", "4c", 0.2483, 0.9957, 0.2622]], "relaxed_in": "r²SCAN", "starting_structure": "a calculated one from the Materials Cloud three-dimensional crystals database, as copied in the data set Massive Atomic Diversity"}, "ground_state": {"method": "r²SCAN", "program": "our DFT code", "energy_above_hull_meV_per_atom": 34, "magnetic_order": "none"}, "notes_on_the_results": {"notes": ["Charges from +2 to 0 were calculated, in a supercell of 76 atoms whose images lie 10.4 Å apart. There, at one mean-value k-point, away from Γ, VASP relaxed nine defect structures with PBEsol, and then, with r²SCAN, the best at each charge that the defect held. A relaxation stops, often at its first step in the second functional, once it is predicted to gain under 4 meV more in the first or 8 meV in the second, and that gain is counted. One that runs out of steps may have up to 50 meV left. The size correction (after Kumagai and Oba) uses a static permittivity of 11.6 to 19.1 by axis. Of three sites it is on the one that is lowest at a charge of +2, by 0.09 and 0.23 eV in PBEsol. Its other charges were started only there, and on another site its levels may differ. Of the six sites that O has, only three were calculated.", "VASP then ran HSE06 on three of the defect's structures and on the perfect cell, with the atoms held. Those are the states that were stable in r²SCAN or might become so, and the hybrid hasn't tested any other charge. The valence-band top is the perfect cell's highest level, moved by r²SCAN's step from its k-point to the true top, and the gap of 6.6 eV is HSE06's by our DFT code.", "As the Fermi level rises through the gap, the defect's charge seems to go from +2 to +1, then 0. (+2/+1) lies 3.70 eV above the valence-band top and 2.87 eV below the conduction-band bottom. (+1/0) lies 4.16 eV above the valence-band top and 2.41 eV below the conduction-band bottom. No negative state was found to be stable in the gap.", "Counting from the valence-band top, the study from r²SCAN's energies, in the same gap, has (+2/+1) at 3.67 eV; (+1/0) at 4.25 eV.", "At a charge of +2, its 2 nearest Al (at first 1.85 Å away) move about 0.25 Å outwards. At a charge of +1, with one unpaired electron and 69% of the atoms' spin on two Al, one Ca and five O, its 2 nearest Al (at first 1.85 Å away) move about 0.1 Å outwards. At a charge of 0, its 2 nearest Al (at first 1.85 Å away) move about 0.1 Å inwards.", "No run was made at a negative charge, since the search stops where PBEsol shows no level of the defect's own for more electrons, so such a state isn't ruled out.", "The study in r²SCAN has these doubts, which the hybrid hasn't tested. A separate search, for the crystal's neutral vacancies, which our DFT code relaxed from a learned potential's guesses, found this defect lower, with a formation energy at the valence-band top of 0.81 eV at a charge of 0, though perhaps on another site. So a stable charge or a level may be missing or wrong here.", "HSE06 often makes so wide a gap too narrow, by a few tenths of an eV or, in the widest, by over 2 eV, so levels may lie further from one edge or both than is given, and one just inside the true gap may be missed."]}, "run_times": {"this_property": ["Our DFT code, r²SCAN single point (19 atoms, 64 k-points): 16 s on 4 vCPUs (AMD EPYC).", "Our DFT code, HSE06 single point with band energies (19 atoms, 24 k-points, bands at 1 k-point): 52 s on 16 vCPUs (AMD EPYC).", "Our DFT code, r²SCAN single point with band energies (19 atoms, 98 k-points, bands at 4 k-points): 20 s on 4 vCPUs (AMD EPYC).", "Our DFT code, r²SCAN DFPT Γ-point phonons, permittivity and Born charges with their ground state (19 atoms, 64 k-points, further k-points of its own for the field's response): 36 s on 16 vCPUs (AMD EPYC).", "pydefect, finite-size charge corrections, 10 runs: 2 to 3 s each on 4 vCPUs, summing to 22 s.", "Its runs, timed or not, include those on the perfect crystal, and the semilocal search for the defect's structures."]}}